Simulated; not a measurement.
{"series": "Ions by the loss of Me from SnMe₃₋ₙBrₙ, in the gas", "what_changes": "the number of Me ligands that Br replaces, n", "about": "These values are gathered from the members' own records, and the series may have further members that aren't given here. A pair of members is compared in the methods that have both. The methods disagree on it if two put it in opposite orders, each by more than any stated margin, and it's otherwise too close to tell if one is within that margin. Signs are counted likewise. A percentage is null where the mean size is within the margin. Agreement between methods doesn't show that they're right.", "quantities": [{"quantity": "the threshold at 0 K of dissociative attachment, with the electron on what is lost, in eV", "methods_and_checks": ["A threshold is the least energy that an electron has to bring for the parts at rest, with no barrier or resonance calculated, and a negative one means that the step gives out energy. Single points in PySCF, in a triple-zeta basis with diffuse functions (quadruple zeta for CCSD(T)), on ωB97X-D3(BJ) structures, with a shared spin–orbit shift and, unless the value is vertical, zero-point energy. A member may never have been made. Each ion has the lowest form that any start reached. Other isomers weren't searched for, and may lie lower. Thresholds of attachment aren't checked against measurements."], "members": [{"member": "e⁻ + SnMe3 → SnMe2 + CH3⁻", "ωB97M-V": 1.61, "PBE0-D3(BJ)": 1.76, "r²SCAN-D4": 1.74, "B2GP-PLYP-D3(BJ)": 1.62, "CCSD(T)": 1.58}, {"member": "e⁻ + SnMe2Br → SnMeBr + CH3⁻", "ωB97M-V": 1.33, "PBE0-D3(BJ)": 1.47, "r²SCAN-D4": 1.45, "B2GP-PLYP-D3(BJ)": 1.33, "CCSD(T)": 1.28}, {"member": "e⁻ + SnMeBr2 → SnBr2 + CH3⁻", "ωB97M-V": 0.98, "PBE0-D3(BJ)": 1.11, "r²SCAN-D4": 1.08, "B2GP-PLYP-D3(BJ)": 0.95, "CCSD(T)": 0.92}], "agreement": {"margin": 0.05, "all methods": {"on_each_member's_sign": {"agree": 3, "disagree": 0}, "on_each_pair's_order": {"agree": 3, "disagree": 0}}, "PBE0-D3(BJ) against ωB97M-V": {"on_each_member's_sign": {"agree": 3, "disagree": 0}, "on_each_pair's_order": {"agree": 3, "disagree": 0}, "mean_difference": 0.14, "mean_absolute_difference_as_percent_of_the_mean_size": 10.7, "mean_absolute_difference_in_changes_between_members_as_percent_of_their_mean_size": 3.2}, "r²SCAN-D4 against ωB97M-V": {"on_each_member's_sign": {"agree": 3, "disagree": 0}, "on_each_pair's_order": {"agree": 3, "disagree": 0}, "mean_difference": 0.117, "mean_absolute_difference_as_percent_of_the_mean_size": 8.9, "mean_absolute_difference_in_changes_between_members_as_percent_of_their_mean_size": 4.8}, "B2GP-PLYP-D3(BJ) against ωB97M-V": {"on_each_member's_sign": {"agree": 3, "disagree": 0}, "on_each_pair's_order": {"agree": 3, "disagree": 0}, "mean_difference": -0.00667, "mean_absolute_difference_as_percent_of_the_mean_size": 1.0, "mean_absolute_difference_in_changes_between_members_as_percent_of_their_mean_size": 6.3}, "CCSD(T) against ωB97M-V": {"on_each_member's_sign": {"agree": 3, "disagree": 0}, "on_each_pair's_order": {"agree": 3, "disagree": 0}, "mean_difference": -0.0467, "mean_absolute_difference_as_percent_of_the_mean_size": 3.6, "mean_absolute_difference_in_changes_between_members_as_percent_of_their_mean_size": 4.8}}}, {"quantity": "the threshold at 0 K of dissociative ionisation, in eV", "methods_and_checks": ["A threshold is the least energy that an electron has to bring for the parts at rest, with no barrier or resonance calculated, and a negative one means that the step gives out energy. Single points in PySCF, in a triple-zeta basis with diffuse functions (quadruple zeta for CCSD(T)), on ωB97X-D3(BJ) structures, with a shared spin–orbit shift and, unless the value is vertical, zero-point energy. A member may never have been made. Each ion has the lowest form that any start reached. Other isomers weren't searched for, and may lie lower. The check that follows covers only the members that are marked as within it. On 16 measured thresholds of dissociative ionisation (of halomethanes, three hydrides and three carbonyls), ωB97M-V is off by a mean of 0.25 eV (2.1%), which passes the limit of 3% that was set beforehand, as do its trends."], "members": [{"member": "e⁻ + SnMe3 → SnMe2⁺ + CH3 + 2 e⁻", "ωB97M-V": 9.32, "PBE0-D3(BJ)": 9.26, "r²SCAN-D4": 9.16, "B2GP-PLYP-D3(BJ)": 9.24, "CCSD(T)": 9.4}, {"member": "e⁻ + SnMe2Br → SnMeBr⁺ + CH3 + 2 e⁻", "ωB97M-V": 9.83, "PBE0-D3(BJ)": 9.72, "r²SCAN-D4": 9.59, "B2GP-PLYP-D3(BJ)": 9.69, "CCSD(T)": 9.83}, {"member": "e⁻ + SnMeBr2 → SnBr2⁺ + CH3 + 2 e⁻", "ωB97M-V": 10.51, "PBE0-D3(BJ)": 10.42, "r²SCAN-D4": 10.31, "B2GP-PLYP-D3(BJ)": 10.39, "CCSD(T)": 10.51}], "agreement": {"margin": 0.05, "all methods": {"on_each_member's_sign": {"agree": 3, "disagree": 0}, "on_each_pair's_order": {"agree": 3, "disagree": 0}}, "PBE0-D3(BJ) against ωB97M-V": {"on_each_member's_sign": {"agree": 3, "disagree": 0}, "on_each_pair's_order": {"agree": 3, "disagree": 0}, "mean_difference": -0.0867, "mean_absolute_difference_as_percent_of_the_mean_size": 0.9, "mean_absolute_difference_in_changes_between_members_as_percent_of_their_mean_size": 4.2}, "r²SCAN-D4 against ωB97M-V": {"on_each_member's_sign": {"agree": 3, "disagree": 0}, "on_each_pair's_order": {"agree": 3, "disagree": 0}, "mean_difference": -0.2, "mean_absolute_difference_as_percent_of_the_mean_size": 2.0, "mean_absolute_difference_in_changes_between_members_as_percent_of_their_mean_size": 6.7}, "B2GP-PLYP-D3(BJ) against ωB97M-V": {"on_each_member's_sign": {"agree": 3, "disagree": 0}, "on_each_pair's_order": {"agree": 3, "disagree": 0}, "mean_difference": -0.113, "mean_absolute_difference_as_percent_of_the_mean_size": 1.1, "mean_absolute_difference_in_changes_between_members_as_percent_of_their_mean_size": 5.0}, "CCSD(T) against ωB97M-V": {"on_each_member's_sign": {"agree": 3, "disagree": 0}, "on_each_pair's_order": {"agree": 3, "disagree": 0}, "mean_difference": 0.0267, "mean_absolute_difference_as_percent_of_the_mean_size": 0.3, "mean_absolute_difference_in_changes_between_members_as_percent_of_their_mean_size": 6.7}}}, {"quantity": "the threshold at 0 K of dissociative attachment, with the electron on what remains, in eV", "methods_and_checks": ["A threshold is the least energy that an electron has to bring for the parts at rest, with no barrier or resonance calculated, and a negative one means that the step gives out energy. Single points in PySCF, in a triple-zeta basis with diffuse functions (quadruple zeta for CCSD(T)), on ωB97X-D3(BJ) structures, with a shared spin–orbit shift and, unless the value is vertical, zero-point energy. A member may never have been made. Each ion has the lowest form that any start reached. Other isomers weren't searched for, and may lie lower. Thresholds of attachment aren't checked against measurements."], "members": [{"member": "e⁻ + SnMe3 → SnMe2⁻ + CH3", "ωB97M-V": 0.95, "PBE0-D3(BJ)": 0.91, "r²SCAN-D4": 0.72, "B2GP-PLYP-D3(BJ)": 0.87, "CCSD(T)": 0.87}, {"member": "e⁻ + SnMe2Br → SnMeBr⁻ + CH3", "ωB97M-V": 0.13, "PBE0-D3(BJ)": 0.11, "r²SCAN-D4": -0.03, "B2GP-PLYP-D3(BJ)": 0.06, "CCSD(T)": 0.06}, {"member": "e⁻ + SnMeBr2 → SnBr2⁻ + CH3", "ωB97M-V": -0.7, "PBE0-D3(BJ)": -0.7, "r²SCAN-D4": -0.82, "B2GP-PLYP-D3(BJ)": -0.77, "CCSD(T)": -0.75}], "agreement": {"margin": 0.05, "all methods": {"on_each_member's_sign": {"agree": 2, "disagree": 0, "too_close_to_tell": 1}, "on_each_pair's_order": {"agree": 3, "disagree": 0}}, "PBE0-D3(BJ) against ωB97M-V": {"on_each_member's_sign": {"agree": 3, "disagree": 0}, "on_each_pair's_order": {"agree": 3, "disagree": 0}, "mean_difference": -0.02, "mean_absolute_difference_as_percent_of_the_mean_size": 3.4, "mean_absolute_difference_in_changes_between_members_as_percent_of_their_mean_size": 2.4}, "r²SCAN-D4 against ωB97M-V": {"on_each_member's_sign": {"agree": 2, "disagree": 0, "too_close_to_tell": 1}, "on_each_pair's_order": {"agree": 3, "disagree": 0}, "mean_difference": -0.17, "mean_absolute_difference_as_percent_of_the_mean_size": 28.7, "mean_absolute_difference_in_changes_between_members_as_percent_of_their_mean_size": 6.7}, "B2GP-PLYP-D3(BJ) against ωB97M-V": {"on_each_member's_sign": {"agree": 3, "disagree": 0}, "on_each_pair's_order": {"agree": 3, "disagree": 0}, "mean_difference": -0.0733, "mean_absolute_difference_as_percent_of_the_mean_size": 12.4, "mean_absolute_difference_in_changes_between_members_as_percent_of_their_mean_size": 0.6}, "CCSD(T) against ωB97M-V": {"on_each_member's_sign": {"agree": 3, "disagree": 0}, "on_each_pair's_order": {"agree": 3, "disagree": 0}, "mean_difference": -0.0667, "mean_absolute_difference_as_percent_of_the_mean_size": 11.2, "mean_absolute_difference_in_changes_between_members_as_percent_of_their_mean_size": 1.8}}}]}